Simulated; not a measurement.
{"formula": "P3N3Br3F3", "space_group": "Cmc2_1", "property": "effective masses", "method": {"name": "r²SCAN+rVV10 without spin–orbit coupling or phonons, as the bare bands' conductivity masses, averaged over each edge's carriers at 300 K", "program": "The DFT code and BoltzTraP2 26.3.1"}, "notes": ["A carrier's mass is the harmonic mean over directions.", "The distance to the next band is the least at one k-point, among the states within 0.1 eV of the edge.", "Coordinates of k are in the reciprocal axes of the conventional cell.", "The remaining notes are on the crystal's structure and ground state.", "In a crystal of molecules, the gap in r²SCAN+rVV10 was typically 35 to 45% narrower than by G₀W₀ in our tests."], "caution": "Some of these results are doubtful; see the notes after them.", "values": {"electron_mass_mₑ": 1.2, "electron_masses_by_direction_mₑ": {"along a": 1.1, "along c": 1.2, "along b": 1.2}, "electron_density_of_states_mass_mₑ": 1.1, "effective_density_of_conduction_states_at_300_K_per_cm3": 2.8e+19, "conduction_bottom_at": "Γ", "distance_to_the_next_conduction_band_eV": 0.1, "hole_mass_mₑ": 7.2, "hole_masses_by_direction_mₑ": {"along c": 3.1, "along b": 16, "along a": 33}, "hole_density_of_states_mass_mₑ": 6.6, "effective_density_of_valence_states_at_300_K_per_cm3": 4.2e+20, "valence_top_at": "zone-boundary point k = (1, 0, 0)", "distance_to_the_next_valence_band_eV": 0.07}, "structure": {"cell": {"a": 12.304, "b": 9.885, "c": 7.771}, "sites": [["P", "4a", 0, 0.1591, 0], ["P", "8b", 0.112, 0.2985, 0.2485], ["N", "4a", 0, 0.346, 0.3283], ["N", "8b", 0.1098, 0.191, 0.0973], ["Br", "4a", 0, 0.2457, 0.7442], ["Br", "8b", 0.2127, 0.4693, 0.1812], ["F", "4a", 0, 0.0065, 0.9555], ["F", "8b", 0.1803, 0.2364, 0.3957]], "relaxed_in": "r²SCAN+rVV10", "starting_structure": "a measured one from the Crystallography Open Database"}, "ground_state": {"method": "r²SCAN+rVV10", "program": "dft", "energy_above_hull_meV_per_atom": 29, "magnetic_order": "none"}, "notes_on_the_results": {"notes": ["The remaining notes are on the crystal's structure and ground state.", "Its volume ends 7% smaller than in the measured structure from which it began. The calculation leaves out thermal and zero-point expansion."], "on_the_method": {"known_error": "We have no test on crystals of molecules or on bands as narrow as its holes', whose masses depend strongly on the functional, and whose real carriers often hop as small polarons."}}, "run_times": {"this_property": ["r²SCAN+rVV10 single point with band energies, 5 runs (24 atoms, 3×3×3 k-mesh): from 12 s (bands at 32 k-points) to 54 s (bands at 320 k-points) on 16 vCPUs (AMD EPYC), summing to 2.7 min.", "BoltzTraP2, band interpolation and Boltzmann transport (24 atoms, 6 bands, 209 irreducible k-points): 4 s on 4 vCPUs (AMD EPYC).", "Together these used 43 vCPU-minutes."]}}